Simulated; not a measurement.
{"formula": "BiCoO3", "space_group": "Pnma", "property": "phonon spectrum", "method": {"name": "harmonic phonons by finite displacements in r²SCAN+U", "program": "Our DFT code for the forces and phonopy 4.13 for the interpolation, with our own scripts for the force constants and sums", "known_error": "In our tests of r²SCAN, 11 of 136 crystals with a measured structure had an imaginary mode, and in 7 crystals whose lowest mode was at 20i to 73i cm⁻¹, VASP's lay within 9 cm⁻¹ of it."}, "notes": ["The force constants are from frozen waves at 8 distinct wavevectors, on a superlattice that is at least 10 Å across.", "The LO–TO splitting is from Born charges and ε∞ found by perturbation theory in our DFT code with PBEsol+U, on the crystal as relaxed in PBEsol+U, with a U of 3.32 eV on Co, so the longitudinal modes and the highest frequency are less sure than the rest.", "The zone's boundary is listed only where a wave doubles the cell.", "The dispersion's lines are in the reciprocal axes of the conventional cell, and run from Γ up to the wave that doubles the primitive cell. A point with * is interpolated, which is least sure for the lowest branches, and can make a real mode imaginary. At ζ = 0 the longitudinal modes have their shift for that direction. A mode with * that lies below the lowest calculated one may be the interpolation's own error.", "A negative frequency is an imaginary one.", "Wavevectors q are in the reciprocal axes of the conventional cell.", "The vibrations are calculated without spin–orbit coupling, which can shift them with such heavy atoms.", "The remaining notes are on the crystal's structure and ground state.", "In our tests on oxides, the gap in r²SCAN with a U missed measured ones by 0.5 eV on average, and was about as often too wide as too narrow.", "r²SCAN+U can choose the wrong magnetic order, or give one to a crystal that really has none."], "caution": "Some of these results are doubtful; see the notes after them.", "values": {"has_imaginary_modes": true, "most_imaginary_frequency_cm-1": -37, "most_imaginary_at": "Γ", "highest_frequency_cm-1": 605, "optical_frequencies_at_gamma_cm-1": [-37, 49, 52, 65, 69, 72, 78, 95, 100, 102, 105, 126, 128, 163, 192, 193, 199, 207, 209, 219, 228, 234, 234, 242, 250, 255, 259, 272, 278, 283, 287, 290, 309, 309, 313, 324, 333, 341, 361, 362, 379, 389, 393, 405, 425, 439, 442, 461, 464, 468, 498, 498, 501, 501, 537, 584, 601], "frequencies_at_zone_boundary_cm-1": {"q = (1/2, 0, 0)": [-37, -37, 48, 48, 51, 51, 60, 60, 79, 79, 97, 97, 146, 146, 165, 165, 168, 168, 189, 189, 205, 205, 228, 228, 233, 233, 235, 235, 244, 244, 249, 249, 294, 294, 305, 305, 316, 316, 352, 352, 367, 367, 384, 384, 398, 398, 410, 410, 445, 445, 471, 471, 486, 486, 494, 494, 588, 588, 596, 596], "q = (1/2, 0, 1/2)": [-34, -34, 43, 43, 53, 53, 57, 57, 67, 67, 116, 116, 154, 154, 160, 160, 177, 177, 182, 182, 195, 195, 195, 195, 226, 226, 241, 241, 241, 241, 282, 282, 305, 305, 318, 318, 319, 319, 339, 339, 370, 370, 376, 376, 398, 398, 432, 432, 453, 453, 463, 463, 488, 488, 533, 533, 556, 556, 574, 574], "q = (1/2, 1/2, 1/2)": [-25, -25, -25, -25, 58, 58, 58, 58, 93, 93, 93, 93, 145, 145, 145, 145, 163, 163, 163, 163, 190, 190, 190, 190, 244, 244, 244, 244, 265, 265, 265, 265, 298, 298, 298, 298, 349, 349, 349, 349, 367, 367, 367, 367, 435, 435, 435, 435, 443, 443, 443, 443, 500, 500, 500, 500, 576, 576, 576, 576], "q = (0, 1/2, 1/2)": [-9, -9, 44, 44, 68, 68, 72, 72, 75, 75, 79, 79, 127, 127, 164, 164, 181, 181, 199, 199, 202, 202, 214, 214, 225, 225, 240, 240, 266, 266, 269, 269, 287, 287, 292, 292, 323, 323, 345, 345, 365, 365, 381, 381, 423, 423, 426, 426, 445, 445, 449, 449, 452, 452, 520, 520, 590, 590, 595, 595], "q = (1/2, 1/2, 0)": [17, 17, 17, 17, 65, 65, 65, 65, 82, 82, 82, 82, 154, 154, 154, 154, 173, 173, 173, 173, 216, 216, 216, 216, 235, 235, 235, 235, 257, 257, 257, 257, 285, 285, 285, 285, 338, 338, 338, 338, 374, 374, 374, 374, 424, 424, 424, 424, 444, 444, 444, 444, 487, 487, 487, 487, 595, 595, 595, 595], "q = (0, 0, 1/2)": [35, 35, 56, 56, 59, 59, 63, 63, 79, 79, 86, 86, 114, 114, 133, 133, 189, 189, 189, 189, 199, 199, 202, 202, 230, 230, 236, 236, 267, 267, 272, 272, 294, 294, 317, 317, 326, 326, 346, 346, 347, 347, 390, 390, 393, 393, 435, 435, 442, 442, 454, 454, 474, 474, 516, 516, 580, 580, 596, 596], "q = (0, 1/2, 0)": [48, 48, 52, 52, 53, 53, 77, 77, 78, 78, 99, 99, 116, 116, 142, 142, 177, 177, 205, 205, 207, 207, 228, 228, 229, 229, 248, 248, 263, 263, 265, 265, 288, 288, 291, 291, 330, 330, 340, 340, 373, 373, 377, 377, 393, 393, 420, 420, 454, 454, 459, 459, 491, 491, 495, 495, 538, 538, 597, 597]}, "dispersion_cm-1": {"(ζ, 0, 0)": {"ζ = 0": [-37, 0, 0, 0, 49, 52, 65, 69, 72, 78, 95, 100, 102, 126, 128, 158, 163, 192, 193, 207, 209, 216, 219, 234, 234, 242, 250, 255, 259, 266, 272, 283, 287, 290, 309, 309, 310, 324, 333, 341, 361, 362, 370, 379, 389, 404, 405, 425, 439, 442, 461, 464, 468, 498, 498, 501, 537, 576, 584, 601], "ζ = 1/4*": [-22, -19, 34, 52, 58, 59, 60, 70, 79, 86, 87, 97, 101, 124, 144, 165, 177, 186, 188, 192, 203, 217, 221, 225, 232, 240, 243, 250, 253, 253, 258, 261, 296, 299, 301, 306, 316, 325, 329, 354, 368, 371, 371, 377, 386, 395, 408, 430, 438, 460, 470, 471, 474, 479, 492, 500, 559, 583, 592, 600], "ζ = 5/12*": [-41, -27, 46, 51, 53, 55, 57, 64, 79, 79, 94, 99, 127, 155, 158, 165, 171, 173, 184, 186, 208, 214, 222, 227, 230, 232, 237, 239, 243, 249, 249, 250, 293, 299, 304, 305, 316, 316, 344, 359, 364, 368, 378, 389, 390, 401, 406, 419, 439, 454, 470, 472, 484, 487, 488, 499, 580, 592, 594, 596], "ζ = 1/2": [-37, -37, 48, 48, 51, 51, 60, 60, 79, 79, 97, 97, 146, 146, 165, 165, 168, 168, 189, 189, 205, 205, 228, 228, 233, 233, 235, 235, 244, 244, 249, 249, 294, 294, 305, 305, 316, 316, 352, 352, 367, 367, 384, 384, 398, 398, 410, 410, 445, 445, 471, 471, 486, 486, 494, 494, 588, 588, 596, 596]}, "(0, ζ, 0)": {"ζ = 0": [0, 0, 0, 49, 52, 65, 69, 72, 78, 95, 100, 102, 105, 126, 128, 143, 165, 192, 193, 199, 207, 209, 219, 228, 234, 234, 242, 250, 259, 272, 278, 283, 287, 287, 290, 309, 309, 313, 333, 341, 361, 362, 379, 389, 393, 405, 420, 425, 439, 442, 464, 468, 471, 498, 501, 501, 521, 537, 584, 601], "ζ = 1/4*": [26, 32, 46, 53, 53, 65, 68, 71, 77, 87, 90, 105, 115, 121, 126, 157, 160, 188, 199, 202, 207, 209, 220, 228, 232, 237, 238, 256, 257, 265, 271, 277, 286, 288, 289, 299, 320, 326, 337, 341, 364, 365, 378, 388, 392, 404, 408, 435, 440, 446, 463, 465, 480, 495, 498, 499, 527, 540, 589, 600], "ζ = 1/2": [48, 48, 52, 52, 53, 53, 77, 77, 78, 78, 99, 99, 116, 116, 142, 142, 177, 177, 205, 205, 207, 207, 228, 228, 229, 229, 248, 248, 263, 263, 265, 265, 288, 288, 291, 291, 330, 330, 340, 340, 373, 373, 377, 377, 393, 393, 420, 420, 454, 454, 459, 459, 491, 491, 495, 495, 538, 538, 597, 597]}, "(0, 0, ζ)": {"ζ = 0": [-37, 0, 0, 0, 49, 52, 69, 72, 76, 78, 95, 102, 105, 126, 128, 142, 163, 192, 193, 199, 207, 219, 228, 229, 234, 242, 250, 255, 255, 259, 272, 278, 286, 290, 296, 309, 309, 313, 324, 333, 361, 362, 379, 389, 393, 405, 421, 425, 439, 458, 461, 464, 468, 498, 498, 501, 537, 552, 584, 601], "ζ = 1/4*": [-17, 37, 38, 48, 52, 62, 68, 71, 77, 80, 84, 95, 96, 113, 153, 154, 171, 177, 177, 195, 206, 215, 217, 220, 223, 237, 240, 244, 269, 269, 272, 281, 290, 296, 301, 304, 317, 325, 326, 331, 352, 371, 375, 390, 391, 402, 414, 434, 439, 457, 461, 467, 482, 483, 488, 512, 563, 565, 585, 605], "ζ = 1/2": [35, 35, 56, 56, 59, 59, 63, 63, 79, 79, 86, 86, 114, 114, 133, 133, 189, 189, 189, 189, 199, 199, 202, 202, 230, 230, 236, 236, 267, 267, 272, 272, 294, 294, 317, 317, 326, 326, 346, 346, 347, 347, 390, 390, 393, 393, 435, 435, 442, 442, 454, 454, 474, 474, 516, 516, 580, 580, 596, 596]}}, "density_of_states": {"bin_width_cm-1": 40, "percent_of_modes": [3, 11, 5, 5, 9, 11, 8, 8, 7, 7, 6, 8, 4, 1, 6, 1], "percent_imaginary": 1.6}, "mean_frequency_cm-1": null, "zero_point_energy_meV_per_atom": null, "vibrational_entropy_J_per_K_mol_atoms": null, "isochoric_heat_capacity_J_per_K_mol_atoms": null}, "structure": {"cell": {"a": 5.529, "b": 7.914, "c": 5.389}, "sites": [["Bi", "4c", 0.0486, 0.25, 0.4982], ["Co", "4a", 0, 0, 0], ["O", "4c", 0.4695, 0.25, 0.5957], ["O", "8d", 0.2078, 0.5405, 0.6813]], "relaxed_in": "r²SCAN+U (U = 2.3 eV on Co)", "starting_structure": "a calculated one from the Materials Project"}, "ground_state": {"method": "r²SCAN+U", "program": "our DFT code", "energy_above_hull_meV_per_atom": 102, "magnetic_order": "antiferromagnetic", "kind_of_order_is_decided_in_this_method": false}, "notes_on_the_results": {"notes": ["There are imaginary modes at 5 of the 8 wavevectors that were calculated. The lowest calculated mode is 37i cm⁻¹ at Γ. It has 61% of its kinetic energy on O, 27% on Bi and 12% on Co, and moves the atoms mostly along b. O moves furthest. So the crystal would distort at 0 K, unless zero-point motion prevents it. Heat can make such a structure stable, which harmonic phonons can't show.", "The optical frequencies at Γ are without the shift of the longitudinal modes, which takes none above the highest.", "The sums over the modes don't count as values, since they need every mode to be real. With every imaginary mode, which is 1.6% of all, taken as a real one of the same size, the sums over the zone give a mean frequency of 277 cm⁻¹, a zero-point energy of 51.6 meV per atom, and at 298 K an entropy of 26.1 and a heat capacity of 20.9 J/(K·mol of atoms).", "The forces are those of its calculated antiferromagnetic order at 0 K.", "The remaining notes are on the crystal's structure and ground state.", "Another structure of this formula, one from the Materials Project in space group P4mm, lies 59 meV per atom below the crystal."]}, "run_times": {"this_property": ["Our DFT code, r²SCAN+U single point, 81 runs (spin-polarised): from 22 s (20 atoms, 128 k-points) to 4.6 min (40 atoms, 64 k-points) on 16 vCPUs (AMD EPYC), summing to 3.2 h.", "Our DFT code, PBEsol+U single point, 4 runs (20 atoms, spin-polarised): from 17 s (24 k-points, light settings) to 25 s (36 k-points) on 4 vCPUs (AMD EPYC), summing to 80 s.", "Our DFT code, PBEsol+U single point, 2 runs (20 atoms, spin-polarised): 19 s (192 k-points) and 25 s (180 k-points) on 16 vCPUs (AMD EPYC).", "Our DFT code, PBEsol+U search for the lowest filling of the orbitals, 2 runs (20 atoms, 18 k-points, spin-polarised, light settings): 11 to 57 s each on 4 vCPUs (AMD EPYC).", "Our DFT code, PBEsol+U relaxation (20 atoms, 72 k-points, spin-polarised, 9 steps): 58 s on 16 vCPUs (AMD EPYC).", "Our DFT code, PBEsol+U single point with band energies, 2 runs (20 atoms, 180 k-points, spin-polarised): 22 s (bands at 41 k-points) and 37 s (bands at 183 k-points) on 16 vCPUs (AMD EPYC).", "Our DFT code, PBEsol+U DFPT permittivity and Born charges with their ground state (20 atoms, 180 k-points, 720-point k-mesh for the field's response in a reduced basis, spin-polarised): 10 min on 32 vCPUs (AMD EPYC).", "phonopy, phonon spectrum and thermal properties from given force constants (20 atoms): 8 s on 4 vCPUs (Intel Xeon).", "phonopy, phonon density of states from given force constants (20 atoms): 2 s on 4 vCPUs (Intel Xeon).", "phonopy, phonon dispersion from given force constants (20 atoms): 1 s on 4 vCPUs (Intel Xeon).", "Together these used 57 vCPU-hours."]}}